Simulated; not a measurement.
{"formula": "Ca8NiZn2", "space_group": "C2/m", "property": "relaxed structure and formation energy", "method": {"name": "r²SCAN", "program": "dft", "known_error": "On magnetic metals in our tests, it missed measured formation enthalpies by 0.08 eV per atom and volumes by 2% on average. Its competing phases and elements may have used any of our builds. Put on one zero, their energies agreed within 0.13 meV per atom in nine of ten, but about one magnetic run in fifty ended in another state."}, "notes": ["A learned potential took the relaxation's first steps, and DFT finished it. No distortion of lower symmetry was looked for, except any that an order of spins or orbitals brings, so the crystal may be unstable against one.", "The hull is built from a list of measured and predicted phases of these elements, in the same method. Most of those were relaxed by a learned potential and then loosely by DFT, which in a few left the potential's cell as it was.", "In our tests the cohesive energies of 22 transition metals missed by 0.4 eV per atom on average, and a compound carries its elements' errors in proportion.", "The states at the Fermi level are averaged over about 0.1 eV.", "A label such as Ca1 counts that element's sites, in the structure's order.", "The formation energy is relative to fcc Ca, ferromagnetic fcc Ni and hcp Zn.", "Our list of phases has no other structure of this formula, so none was compared.", "r²SCAN can give a metal moments that are too large, or that the real one lacks, and can choose the wrong order."], "caution": "Some of these results are doubtful; see the notes after them.", "structure": {"cell": {"a": 22.37, "b": 4.211, "c": 7.837, "beta": 91.87}, "sites": [["Ca", "4i", 0.1031, 0, 0.5225], ["Ca", "4i", 0.1239, 0, 0.0186], ["Ca", "4i", 0.2651, 0, 0.2952], ["Ca", "4i", 0.4936, 0, 0.7705], ["Ni", "2a", 0, 0, 0], ["Zn", "4i", 0.3375, 0, 0.6941]], "relaxed_in": "r²SCAN", "before_relaxation": {"source": "a calculated one from the Alexandria database", "space_group": "C2/m", "cell": {"a": 22.059, "b": 4.304, "c": 7.774, "beta": 91.37}, "sites": [["Ca", "4i", 0.1027, 0, 0.5169], ["Ca", "4i", 0.1257, 0, 0.0148], ["Ca", "4i", 0.2674, 0, 0.2977], ["Ca", "4i", 0.4941, 0, 0.7709], ["Ni", "2a", 0, 0, 0], ["Zn", "4i", 0.3357, 0, 0.7002]]}}, "values": {"formation_energy_eV_per_atom": -0.054, "energy_above_hull_meV_per_atom": 63, "cohesive_energy_eV_per_atom": 2.26, "band_gap_eV": 0.0, "states_at_fermi_level_per_eV_per_atom": 0.74, "unenhanced_sommerfeld_coefficient_mJ_per_K2_per_mol_of_atoms": 1.73, "density_g_per_cm3": 2.3, "volume_Å3_per_atom": 33.53, "magnetic_order": "ferromagnetic", "kind_of_order_is_decided_in_this_method": false, "net_moment_μB_per_formula_unit": 0.28, "dimensions_of_bonding": 3, "is_polar": false, "nearest_neighbours_Å": {"Ca–Ni": 2.77, "Ca–Zn": 3.04}, "neighbours": {"Ca1": "2 Zn at 3.04 Å (88° apart) and 9 Ca at 3.75 to 4.09 Å", "Ca2": "1 Ni at 2.77 Å, 2 Zn at 3.18 Å and 9 Ca at 3.77 to 4.13 Å", "Ca3": "3 Zn (2 at 3.12 and 1 at 3.47 Å) and 5 Ca (1 at 3.77, 2 at 3.86 and 2 at 3.92 Å)", "Ca4": "2 Ni at 2.77 Å (99° apart), 1 Zn at 3.52 Å and 7 Ca at 3.60 to 3.81 Å", "Ni": "6 Ca at 2.77 Å [octahedron, angles 81 to 99°]", "Zn": "8 Ca at 3.04 to 3.52 Å"}, "lowest_mixture_of_other_formulas": [{"formula": "Ca2Zn", "space_group": "I4/mmm", "share_of_atoms": 0.455, "formation_energy_eV_per_atom": -0.171, "structure_is_by_analogy": true}, {"formula": "Ca8Ni3Zn", "space_group": "Cm", "share_of_atoms": 0.364, "formation_energy_eV_per_atom": -0.108, "structure_is_from": "our own calculations"}, {"formula": "Ca", "share_of_atoms": 0.182}], "energy_above_that_mixture_meV_per_atom": 63}, "notes_on_the_results": {"notes": ["The magnetic order is undecided, since no order with opposed spins was tried."]}, "run_times": {"relaxation_and_ground_state": ["The learned potential PET-OMat, first guess at the structure, which DFT may not use (11 atoms): 12 s on 4 vCPUs (AMD EPYC).", "r²SCAN single point, 2 runs (11 atoms): 20 s (135 k-points, light settings) and 49 s (36 k-points, spin-polarised) on 4 vCPUs (AMD EPYC).", "r²SCAN single point, 4 runs (11 atoms): from 13 s (288 k-points) to 67 s (288 k-points, spin-polarised) on 16 vCPUs (AMD EPYC), summing to 2.2 min.", "r²SCAN relaxation, 3 runs (11 atoms): from 15 s (135 k-points, 5 steps) to 3.8 min (288 k-points, spin-polarised, 7 steps) on 16 vCPUs (AMD EPYC), summing to 5.0 min.", "r²SCAN single point with band energies (11 atoms, 288 k-points, bands at 225 k-points, spin-polarised): 1.8 min on 16 vCPUs (AMD EPYC).", "Together these used 2.5 vCPU-hours."]}}